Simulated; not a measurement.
{"subject": "GaP with C on 3.12% of the P sites (7.7×10²⁰ cm⁻³)", "series": ["Dopants on 3.12% of the P sites of GaP (7.7×10²⁰ cm⁻³)", "C on P in GaP"], "host": {"name": "GaP", "space_group": "F-43m", "conventional_vectors_ang": {"a": [5.452, 0.0, 0.0], "b": [0.0, 5.452, 0.0], "c": [0.0, 0.0, 5.452]}, "about": "Its lattice was relaxed beforehand in our DFT code, with r²SCAN.", "conduction_edge_at": "0.86 of the way from Γ to X", "valence_edge_at": "Γ"}, "cell": {"about": "One neutral dopant in a periodic cell with the undoped lattice, so the dopants form an ordered array, all of them substitutional, with no pairs, clusters or compensating defects. It doesn't show whether so much can be dissolved, or how much of it would be active in a real sample. In particular, one neutral dopant can't form a negative DX centre by taking another's electron.", "formula": "Ga32P31C", "nearest_dopants_apart_ang": 10.9, "vectors_ang": [[10.904, 0.0, 0.0], [0.0, 10.904, 0.0], [0.0, 0.0, 10.904]]}, "structure": {"method": "r²SCAN in VASP 6.6.1 (our patched build), on a k-mesh of 3×3×3, through Γ, with our own optimiser. PBEsol first relaxed 6 starts with no symmetry in a cell of 64 atoms: the dopant on its site, with its neighbours moved out or in, with a bond broken in either of two ways, and shaken. r²SCAN then relaxed the lowest few there, each with the symmetry that it nearly had, and the best once more with no symmetry and a bond stretched. A form with less symmetry is taken only if it's lower by about 0.03 eV. In r²SCAN, a dopant whose valence differs from the replaced atom's began with a moment, and unless one is given lost it, or was lower without it. A hybrid's own relaxation, which wasn't run, might trap a carrier that this leaves free.", "site": "P site, beside 4 Ga", "point_group": "-43m", "keeps_the_site's_symmetry": true, "dopant's_move_ang": 0.0, "bonds_ang": ["Ga 2.039", "Ga 2.039", "Ga 2.039", "Ga 2.039"], "the_replaced_atom's_bonds_ang": ["Ga 2.361", "Ga 2.361", "Ga 2.361", "Ga 2.361"], "atoms_near_the_dopant_ang": ["C 0.000 0.000 0.000", "Ga 1.177 1.177 -1.177", "Ga 1.177 -1.177 1.177", "Ga -1.177 1.177 1.177", "Ga -1.177 -1.177 -1.177", "P -0.011 2.679 2.679", "P 0.011 2.679 -2.679", "P 0.011 -2.679 2.679", "P -0.011 -2.679 -2.679", "P 2.679 -0.011 2.679", "P 2.679 0.011 -2.679", "P 2.679 2.679 -0.011", "P 2.679 -2.679 0.011", "P -2.679 0.011 2.679", "P -2.679 -0.011 -2.679", "P -2.679 2.679 0.011", "P -2.679 -2.679 -0.011"]}, "lattice_strain": {"method": "r²SCAN in VASP 6.6.1 (our patched build): the doped cell's stress, less the undoped cell's and corrected for the plane waves' cutoff and the forces left on its atoms, over the host's stiffness. This is the strain that would free the cell, to first order, averaged over the dopant's orientations. It includes the free carriers' own effect. The bands below are at the undoped lattice, and the gap's further change is the undoped host's under this strain, in r²SCAN.", "known_error": "Against measured lattices, for 17 dopants in Si, Ge, diamond, GaAs, GaSb and two oxides, the median error in the strain over the dopants' density was 0.25 Å³, or 9%, with every sign right, which passed our check. In those oxides, Nb's in SrTiO₃ was 1% too large, and Sn's in In₂O₃ 37% too small. It has no layered host.", "mean_linear_strain_percent": -0.497, "linear_strain_over_the_dopants'_density_ang3": -6.44, "gap's_further_change_eV": -0.025}, "bands": {"method": "Each method is a self-consistent run in VASP 6.6.1 (our patched build) on the structure above, with a Gaussian smearing of 0.08 eV and no spin–orbit coupling. Our own script unfolds its orbitals by projecting them on the host's Bloch states. A doped cell's band edge is where most of the weight of the host's edge state has gone, so the dopant's own states may lie in the gap beyond it. Where the dopant splits degenerate states, an edge or valley is the mean of those that fold onto one k-point of the cell. Changes are from the same cell with no dopant, and an edge's own shift is against the mean potential at the cores of the host's atoms beyond the dopant's neighbours. A share on an atom is that of the weight within all the atoms' spheres. Carriers count as free where over half of their orbital (or 35%, if that gives a whole number of them) lies on the host's few states nearest the edge, or nearly all on its nearest dozen, and the edge itself holds some. Two filled orbitals that share one such state evenly count as one. The plane waves reach 430 eV, with the PAW files C_GW, Ga_d_GW and P_GW. The undoped host's Fermi surface for that many carriers comes from fine k-meshes of its primitive cell, in the same method, at 0 K, and gives the rigid bands' values. The unfolded band's shift and slope at 4 pairs of k-points then give the values with the dopant, and those with the same carriers in a uniform background in its place. Those points lie away from the array's Bragg planes, on HSE06's surface for the nearest of 0.5, 1, 2 or 3 carriers in the cell. An ordered array also slows an orbital just by mixing in the host's states that it folds nearby, as a random alloy wouldn't. So the slope is divided by that which the same mixture of up to 14 of the nearest would have in the rigid bands. The Fermi level and the edges keep the array's repulsion between those states, except among nearly level ones, whose mean is taken. The optical mass is ne²/ε₀ωp², with ωp unscreened, so a measured plasma edge lies lower by about √ε∞. It has no enhancement by phonons. None of these functionals has the carriers' dynamical screening, which narrows a real doped crystal's gap, and only the hybrid has part of their exchange. The array folds host states near the valence edge onto each other, and the dopant's self-consistent potential mixes them. The scattering potential is the root-mean-square matrix element between those that first become nearly level, about 0.27 eV from the edge and 0.58 Å⁻¹ apart, times the cell's volume. Where a second band is nearly level at the same wavevector, the mean includes the element with it too, which may be zero by symmetry. In the Born approximation the rate of scattering between them goes as its square. It isn't a mobility, and says nothing of scattering between other states. It's left out where the dopant mixes them strongly with further levels.", "known_error": "The masses missed our check against measured plasma energies: for 10 pairs of host and dopant, HSE06's median error was 32%, and the meta-GGAs' 19 to 34%. In HSE06, Mo in In₂O₃ got no mass, and counts as a miss. P in Ge was within 1%, Sn in In₂O₃ about 10% too light, C in GaAs 45% too heavy, and Nb in SrTiO₃ 65% too light. Two labs' masses for Al in ZnO themselves differ by a factor of 1.8. The rise of the absorption edge, or of the Fermi level over the valence edge, missed our check: for 10 donors in oxides and GaN, HSE06's was always above the measured one, by a median of 0.24 eV, or 82%, and the meta-GGAs' by 0.23 to 0.29 eV. It had the right order in 39 of the 41 pairs of one lab's samples that differ by over 0.05 eV. The gap's narrowing by carriers missed our check: for Si in β-Ga₂O₃ and Zn in GaAs, HSE06 gave only about 12% of that inferred from measurements, and the meta-GGAs about 5%. In our tests on F in ZnO and Al in Si, a cutoff of 620 eV with finer grids moved the meta-GGAs' change of gap, Fermi level and mass by at most 1%. For Al in 54 atoms of Si, a finer k-mesh moved HSE06's by 3%, 1% and under 1%. The array's shape matters. For 147 dopants in two shapes of cell, scaled to one concentration, r²SCAN's change of gap differed by a median of 0.012 eV (28% of it), and for one in ten by over 0.04 eV, or more than its own size. Between two shapes of cell, for 120 donors and acceptors in r²SCAN, the dopant's effect on the Fermi level differed by a median of 0.006 eV (2% of its depth), and for one in ten by over 0.04 eV (9%). Its effect on the mass differed by under 4% of the mass for nine in ten.", "HSE06, a screened hybrid": {"k_mesh": "2×2×2, shifted off Γ", "spin": "It was run without spin.", "outcome": "Each dopant gives 1 free hole to the host's valence band, or 7.7×10²⁰ cm⁻³.", "undoped_gap_eV": 2.262, "gap_change_eV": -0.022, "conduction_edge": {"shift_eV": 0.05, "weight_kept_percent": 98, "on_the_dopant_percent": 0.4}, "valence_edge": {"shift_eV": 0.071, "weight_kept_percent": 99, "on_the_dopant_percent": 2.1}, "next_valleys": [{"band": "conduction", "at": "L", "from_the_edge_when_undoped_eV": 0.24, "change_eV": -0.038}, {"band": "conduction", "at": "Γ", "from_the_edge_when_undoped_eV": 0.508, "change_eV": -0.048}], "free_holes": {"with_the_dopant": {"fermi_level_below_the_valence_edge_eV": 0.215, "fermi_level_below_the_conduction_edge_eV": 2.456, "optical_mass_in_electron_masses": 0.451, "unscreened_plasma_energy_eV": 1.54}, "undoped_in_a_uniform_background": {"gap_change_eV": 0.001, "fermi_level_below_the_valence_edge_eV": 0.223, "optical_mass_in_electron_masses": 0.443, "unscreened_plasma_energy_eV": 1.55}, "undoped_with_rigid_bands": {"fermi_level_below_the_valence_edge_eV": 0.219, "optical_mass_in_electron_masses": 0.445, "unscreened_plasma_energy_eV": 1.55, "states_at_the_fermi_level_per_eV_cm3": 5.4e+21}}, "band_at_the_fermi_surface": {"slope_over_the_undoped_band's": 0.99, "at_each_pair_of_k_points": [0.99, 0.99, 0.99, 0.99], "with_only_the_seven_nearest_put_down_to_the_array": 0.99, "with_the_array's_own_slowing": 0.98, "weight_kept_percent": 98, "on_the_dopant_percent": 2.0, "mostly_in_its_shell": "p", "on_the_replaced_atom_when_undoped_percent": 2.3}, "scattering_potential_for_holes_eV_ang3": 31.0}, "r²SCAN, a meta-GGA": {"k_mesh": "6×6×6, shifted off Γ", "spin": "It was run without spin.", "outcome": "Each dopant gives 1 free hole to the host's valence band, or 7.7×10²⁰ cm⁻³.", "undoped_gap_eV": 1.85, "gap_change_eV": 0.005, "conduction_edge": {"shift_eV": 0.05, "weight_kept_percent": 98, "on_the_dopant_percent": 0.4}, "valence_edge": {"shift_eV": 0.046, "weight_kept_percent": 99, "on_the_dopant_percent": 2.2}, "next_valleys": [{"band": "conduction", "at": "L", "from_the_edge_when_undoped_eV": 0.184, "change_eV": -0.042}, {"band": "conduction", "at": "Γ", "from_the_edge_when_undoped_eV": 0.486, "change_eV": -0.05}], "free_holes": {"with_the_dopant": {"fermi_level_below_the_valence_edge_eV": 0.208, "fermi_level_below_the_conduction_edge_eV": 2.063, "optical_mass_in_electron_masses": 0.46, "unscreened_plasma_energy_eV": 1.52}, "undoped_in_a_uniform_background": {"gap_change_eV": 0.024, "fermi_level_below_the_valence_edge_eV": 0.215, "optical_mass_in_electron_masses": 0.452, "unscreened_plasma_energy_eV": 1.53}, "undoped_with_rigid_bands": {"fermi_level_below_the_valence_edge_eV": 0.216, "optical_mass_in_electron_masses": 0.45, "unscreened_plasma_energy_eV": 1.54, "states_at_the_fermi_level_per_eV_cm3": 5.5e+21}, "rigid_bands'_change_with_spin_orbit_coupling": {"fermi_level's_depth_eV": 0.026, "optical_mass_percent": 5}}, "band_at_the_fermi_surface": {"slope_over_the_undoped_band's": 0.98, "at_each_pair_of_k_points": [0.98, 0.98, 0.98, 0.98], "with_only_the_seven_nearest_put_down_to_the_array": 0.98, "with_the_array's_own_slowing": 0.97, "weight_kept_percent": 98, "on_the_dopant_percent": 2.1, "mostly_in_its_shell": "p", "on_the_replaced_atom_when_undoped_percent": 2.3}, "scattering_potential_for_holes_eV_ang3": 30.0}, "TASK, a meta-GGA made for band gaps": {"k_mesh": "6×6×6, shifted off Γ", "spin": "It was run without spin.", "outcome": "Each dopant gives 1 free hole to the host's valence band, or 7.7×10²⁰ cm⁻³.", "undoped_gap_eV": 2.371, "gap_change_eV": 0.002, "conduction_edge": {"shift_eV": 0.058, "weight_kept_percent": 99, "on_the_dopant_percent": 0.4}, "valence_edge": {"shift_eV": 0.056, "weight_kept_percent": 99, "on_the_dopant_percent": 2.3}, "next_valleys": [{"band": "conduction", "at": "L", "from_the_edge_when_undoped_eV": 0.232, "change_eV": -0.051}, {"band": "conduction", "at": "Γ", "from_the_edge_when_undoped_eV": 0.797, "change_eV": -0.09}], "free_holes": {"with_the_dopant": {"fermi_level_below_the_valence_edge_eV": 0.221, "fermi_level_below_the_conduction_edge_eV": 2.593, "optical_mass_in_electron_masses": 0.44, "unscreened_plasma_energy_eV": 1.55}, "undoped_with_rigid_bands": {"fermi_level_below_the_valence_edge_eV": 0.229, "optical_mass_in_electron_masses": 0.43, "unscreened_plasma_energy_eV": 1.57, "states_at_the_fermi_level_per_eV_cm3": 5.2e+21}}, "band_at_the_fermi_surface": {"slope_over_the_undoped_band's": 0.98, "at_each_pair_of_k_points": [0.97, 0.98, 0.98, 0.98], "with_only_the_seven_nearest_put_down_to_the_array": 0.98, "with_the_array's_own_slowing": 0.97, "weight_kept_percent": 98, "on_the_dopant_percent": 2.2, "mostly_in_its_shell": "p", "on_the_replaced_atom_when_undoped_percent": 2.3}, "scattering_potential_for_holes_eV_ang3": 31.0}, "LAK, a meta-GGA made for gaps and bonding": {"k_mesh": "6×6×6, shifted off Γ", "spin": "It was run without spin.", "outcome": "Each dopant gives 1 free hole to the host's valence band, or 7.7×10²⁰ cm⁻³.", "undoped_gap_eV": 2.245, "gap_change_eV": 0.001, "conduction_edge": {"shift_eV": 0.053, "weight_kept_percent": 98, "on_the_dopant_percent": 0.4}, "valence_edge": {"shift_eV": 0.052, "weight_kept_percent": 99, "on_the_dopant_percent": 2.4}, "next_valleys": [{"band": "conduction", "at": "L", "from_the_edge_when_undoped_eV": 0.23, "change_eV": -0.048}, {"band": "conduction", "at": "Γ", "from_the_edge_when_undoped_eV": 0.665, "change_eV": -0.077}], "free_holes": {"with_the_dopant": {"fermi_level_below_the_valence_edge_eV": 0.2, "fermi_level_below_the_conduction_edge_eV": 2.446, "optical_mass_in_electron_masses": 0.491, "unscreened_plasma_energy_eV": 1.47}, "undoped_in_a_uniform_background": {"gap_change_eV": 0.021, "fermi_level_below_the_valence_edge_eV": 0.207, "optical_mass_in_electron_masses": 0.482, "unscreened_plasma_energy_eV": 1.49}, "undoped_with_rigid_bands": {"fermi_level_below_the_valence_edge_eV": 0.208, "optical_mass_in_electron_masses": 0.48, "unscreened_plasma_energy_eV": 1.49, "states_at_the_fermi_level_per_eV_cm3": 5.7e+21}}, "band_at_the_fermi_surface": {"slope_over_the_undoped_band's": 0.98, "at_each_pair_of_k_points": [0.98, 0.98, 0.98, 0.98], "with_only_the_seven_nearest_put_down_to_the_array": 0.98, "with_the_array's_own_slowing": 0.97, "weight_kept_percent": 98, "on_the_dopant_percent": 2.3, "mostly_in_its_shell": "p", "on_the_replaced_atom_when_undoped_percent": 2.3}, "scattering_potential_for_holes_eV_ang3": 30.0}, "agreement": "The methods agree on the number of free carriers. At the undoped lattice the gap narrows in HSE06, and changes by no more than 0.01 eV in r²SCAN, TASK and LAK. Against the rigid bands', the optical mass changes by no more than 8% in HSE06, r²SCAN, TASK and LAK."}, "run_times": ["PBEsol relaxation of a doped cell in VASP, 6 runs (64 atoms): 222 to 481 s each on 8 vCPUs (Intel Xeon).", "r²SCAN relaxation of a doped cell in VASP, 2 runs (64 atoms): 940 to 4,811 s each on 32 vCPUs (AMD EPYC, Intel Xeon).", "r²SCAN bands of the doped cell in VASP (64 atoms): 1,139 s on 32 vCPUs (Intel Xeon).", "r²SCAN stress of the doped cell in VASP (64 atoms): 1,645 s on 32 vCPUs (AMD EPYC).", "r²SCAN stress of the undoped cell in VASP (64 atoms): 1,033 s on 32 vCPUs (Intel Xeon).", "r²SCAN bands of the undoped cell in VASP (64 atoms): 850 s on 32 vCPUs (Intel Xeon).", "r²SCAN bands of the undoped cell with carriers in a uniform background in VASP (64 atoms): 837 s on 32 vCPUs (AMD EPYC).", "TASK bands of the doped cell in VASP (64 atoms): 2,966 s on 32 vCPUs (AMD EPYC).", "TASK bands of the undoped cell in VASP (64 atoms): 3,886 s on 32 vCPUs (AMD EPYC).", "the undoped cell's bands in VASP, with no result, 2 runs: 4,205 to 4,644 s each on 32 vCPUs (AMD EPYC, Intel Xeon).", "LAK bands of the doped cell in VASP (64 atoms): 1,221 s on 32 vCPUs (AMD EPYC).", "LAK bands of the undoped cell in VASP (64 atoms): 1,204 s on 32 vCPUs (AMD EPYC).", "LAK bands of the undoped cell with carriers in a uniform background in VASP (64 atoms): 967 s on 32 vCPUs (Intel Xeon).", "HSE06 bands of the doped cell in VASP (64 atoms): 5,771 s on 32 vCPUs (AMD EPYC).", "HSE06 bands of the undoped cell in VASP (64 atoms): 6,971 s on 32 vCPUs (AMD EPYC).", "HSE06 bands of the undoped cell with carriers in a uniform background in VASP (64 atoms): 6,641 s on 32 vCPUs (Intel Xeon)."]}